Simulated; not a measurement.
{"formula": "Mg2CdO3", "space_group": "P-3m1", "property": "band gap under pressure", "method": {"name": "r²SCAN, from cells of slightly less and more volume with the shape and atoms relaxed, at 0 K", "program": "dft", "known_error": "In our tests of r²SCAN on nine mostly stiff crystals without moments, the gap's dE/d ln V was on average 1.0 eV from the measured one and its dE/dP 7 meV per GPa, though a soft crystal's error per GPa can be many times that."}, "notes": ["The remaining notes are on the crystal's structure and ground state.", "The gap in r²SCAN is typically 20 to 30% too narrow, by our tests."], "values": {"gap_slope_with_pressure_meV_per_GPa": 31.9, "gap_slope_with_log_volume_eV": -5.02, "least_direct_gap_slope_with_log_volume_eV": -5.23, "hydrostatic_bulk_modulus_GPa": 157}, "structure": {"cell": {"a": 3.08, "c": 7.702}, "sites": [["Mg", "2d", "1/3", "2/3", 0.344], ["Cd", "1a", 0, 0, 0], ["O", "1b", 0, 0, 0.5], ["O", "2d", "1/3", "2/3", 0.8055]], "relaxed_in": "r²SCAN", "starting_structure": "a calculated one from the Open Quantum Materials Database"}, "ground_state": {"method": "r²SCAN", "program": "dft", "energy_above_hull_meV_per_atom": 53, "band_gap_eV": 2.73, "magnetic_order": "none"}, "notes_on_the_results": {"notes": ["With 2% less and more volume (steps of 0.02 in ln V), and the shape and atoms relaxed, the pressure changes by +3.28 and −3.02 GPa, which is a bulk modulus of 157 GPa. Each 1% of volume changes a by 0.35% and c by 0.29%.", "The r²SCAN gap changes by +101 meV when squeezed and by −100 meV when stretched, so dE/d ln V is −5.02 eV and dE/dP is 31.9 meV per GPa.", "The least direct gap changes by +105 meV when squeezed and by −104 meV when stretched, so its dE/d ln V is −5.23 eV and its dE/dP is 33.2 meV per GPa."]}, "run_times": {"this_property": ["r²SCAN relaxation in a fixed cell, 5 runs (6 atoms, 576 k-points): from 7 s (1 step) to 10 s (3 steps) on 4 vCPUs (AMD EPYC), summing to 43 s.", "r²SCAN single point with band energies, 3 runs (6 atoms, 144 k-points, bands at 57 k-points): 5 to 7 s each on 4 vCPUs (AMD EPYC), summing to 17 s.", "Together these used 4.0 vCPU-minutes."]}}